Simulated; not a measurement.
{"formula": "La4AgAu3", "space_group": "Pm", "property": "optical response and colour of a metal", "method": {"name": "r²SCAN", "program": "dft", "known_error": "In our tests on 21 metals, its reflectance near 633 nm missed the measured one by 4 percentage points in the median, but by 19 to 28 in copper, TiN and AuAl₂, and in an earlier test by 38 in VN."}, "notes": ["The spectrum is that of independent particles, without local fields or spin–orbit coupling. The free electrons' damping isn't calculated, but taken as 0.1 eV. The transitions between bands are smeared by 0.1 eV, and their lifetimes, which would smooth peaks and dips, are left out.", "A reflectance is a flat surface's at normal incidence, and the colour is that of its mirror reflection in daylight. They and ε are means over polarisations. The film is free-standing and has that mean ε, and the sunlight is AM1.5G. The sphere is far smaller than the wavelength, and a value for a range is a mean over photon energy.", "r²SCAN puts the filled d bands of Au too high, so any transitions from them begin too low, in a true metal by some tenths of an eV. r²SCAN misplaces the f levels of La, so the transitions from or to them are unreliable.", "The lowest plasmon is taken as the first energy at which ε₁ rises through zero with an ε₂ under 2, or under 5 if that zero is sharp. The strongest peak of energy loss can lie far higher. Over 8 eV ε₁ often grazes zero, so the plasmon can be many eV wide, and another zero could have counted. Its energy hasn't been tested against measurement."], "values": {"unscreened_plasma_energy_of_free_electrons_eV": 2.57, "least_unscreened_plasma_energy_over_polarisations_eV": 2.31, "polarisation_of_plasmon_and_onset": "in the direction in which the crystal conducts best", "lowest_plasmon_eV": 11.16, "interband_onset_eV": null, "reflectance_percent": {"450 nm": 45, "550 nm": 58, "633 nm": 62, "650 nm": 62}, "permittivity_at_633_nm": {"ε1": -7.9, "ε2": 14}, "interband_ε2": {"0.5 eV": 78, "0.75 eV": 52, "1 eV": 42, "1.25 eV": 35, "1.5 eV": 22, "2 eV": 13, "3 eV": 6.2, "5 eV": 6.1}, "plasmonic_quality_−ε1/ε2_at_633_nm": 0.57, "colour_CIELAB": {"L*": 81, "a*": -1, "b*": 13, "C*": 13}, "sunlight_absorbed_by_an_opaque_piece_percent": 39, "daylight_through_a_10_nm_film_percent": 37, "width_of_hyperbolic_range_eV": 0.0, "absorption_of_a_small_sphere_in_water_um2_per_um3": {"400 to 700 nm": 28, "700 to 1350 nm": 5.2}, "mean_interband_ε2_from_800_to_2500_nm": 43}, "structure": {"cell": {"a": 5.957, "b": 4.894, "c": 7.64, "beta": 90.06}, "sites": [["La", "1a", 0, 0, 0], ["La", "1a", 0.2035, 0, 0.5069], ["La", "1b", 0.4859, 0.5, 0.1273], ["La", "1b", 0.7063, 0.5, 0.6375], ["Ag", "1a", 0.7053, 0, 0.3526], ["Au", "1a", 0.506, 0, 0.8591], ["Au", "1b", 0.2006, 0.5, 0.7745], ["Au", "1b", 0.9849, 0.5, 0.279]], "relaxed_in": "r²SCAN", "starting_structure": "a calculated one from the Open Quantum Materials Database"}, "ground_state": {"method": "r²SCAN", "program": "dft", "energy_above_hull_meV_per_atom": 1, "magnetic_order": "none"}, "notes_on_the_results": {"notes": ["The free electrons' plasma energy is 2.57 eV (2.8 nearly perpendicular to the bc plane, 2.6 at 5° from c and 2.3 along b). The plasmon is given for light polarised in the direction in which the crystal conducts best. That polarisation's ε₁ first rises through zero at 4.31 eV, but with an ε₂ of 3.8 that is too damped to count as a plasmon. With such a loss a zero counts only if its width is under a fifth of its energy, and this one's width is 1.50 eV. The lowest zero that is sharp, or has little loss, is the plasmon at 11.16 eV.", "Up to 8 eV, the mean ε₂ of the transitions between bands has a local peak of 6.9 at 5.7 eV. For light polarised in the direction in which the crystal conducts best, the ε₂ of the transitions between bands is already over 1 at 0.3 eV, the lowest energy that is looked at, so no onset is given. A clear window, in which it stays under 1 just above the plasmon, is looked for only where the plasmon lies under 5 eV.", "At 633 nm, by axis, ε is −9.9 + 15i at 39° from a, −9.6 + 14i at 39° from c and −4.0 + 13i along b. Depending on the polarisation, the reflectance runs from 54 to 66%, a contrast of 12 points.", "Between 0.5 and 5 eV, a small sphere of it in water absorbs with its most prominent peak at 4.04 eV, where its cross-section for each volume is 59 μm² per μm³ and ε is −1.9 + 4.2i for the polarisation that absorbs most. The sphere's plasmon needs ε₁ near −3.5 and a small ε₂.", "From 2.81 eV to 4.31 eV, ε₁ is negative for one polarisation and positive for another, and that is the widest of several such stretches. But to count as hyperbolic it has to be larger in size than ε₂ in both, and no such range is 0.05 eV wide. Within that stretch it comes nearest at 3.15 eV, where ε is −2.9 + 6.3i at 26° from a and 2.8 + 6.3i along b."]}, "run_times": {"this_property": ["r²SCAN single point with independent-particle optics (8 atoms, 280 k-points, 140-point k-mesh for the optics, 171 bands, k·p interpolation between the k-points): 2.8 min on 4 vCPUs (AMD EPYC)."]}}